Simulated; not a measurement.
{"formula": "Rb3GaO3", "space_group": "C2/m", "property": "lattice thermal conductivity", "of": {"temperature_K": 600}, "method": {"name": "the phonons' Boltzmann equation with three-phonon, four-phonon and isotope scattering, and wave-like tunnelling between branches, on forces from r²SCAN", "program": "The DFT code, phono3py 4.13 and FourPhonon 1.3, with our own scripts for the force constants", "known_error": "In our tests near 300 K, some in PBEsol, crystals that were too anharmonic for this method or had imaginary modes came out at 0.3 to 4 times the measured value."}, "notes": ["The crystal is taken as perfectly ordered, and any mixing of its elements on one kind of site, as in a solid solution, would usually lower the conductivity, and greatly if their masses differ widely.", "An element's sites are numbered in the order in which the structure lists them.", "Wavevectors q are in the reciprocal axes of the conventional cell. After ≡ comes the shortest equivalent one.", "The remaining notes are on the crystal's structure and ground state.", "The gap in r²SCAN is typically 20 to 30% too narrow, by our tests."], "caution": "Some of these results are doubtful; see the notes after them.", "structure": {"cell": {"a": 7.403, "b": 11.461, "c": 6.795, "beta": 103.7}, "sites": [["Rb", "4g", 0, 0.1935, 0], ["Rb", "4h", 0, 0.2624, 0.5], ["Rb", "4i", 0.3719, 0, 0.1539], ["Ga", "4i", 0.1644, 0, 0.6483], ["O", "4i", 0.097, 0, 0.356], ["O", "8j", 0.2163, 0.368, 0.2342]], "relaxed_in": "r²SCAN", "starting_structure": "a calculated one from the Materials Project"}, "values": {"conductivity_W_per_m_K": null}, "ground_state": {"method": "r²SCAN", "program": "dft", "energy_above_hull_meV_per_atom": 0, "magnetic_order": "none"}, "notes_on_the_results": {"notes": ["The conductivity isn't settled, since in displacements as large as thermal motion's at 600 K the cubic forces are 30.2% of the harmonic ones, and we trust force constants of the lattice at rest only up to 30%. The fitted force constants give no imaginary phonon.", "Its phonons' widths are on average 14.0% of their frequencies, where we trust this perturbation theory only up to 8%. Without four-phonon scattering, whose calculated rates are unsure once they are so high, the mean width would be 8.9%. The solution itself came to 0.66 W/(m K), as a mean over directions. That and the figures below may be far off, and count as no values. In our tests, crystals that were too anharmonic mostly came out at 0.4 to 0.9 times their measured conductivities, but CuI at 4 times. The force constants were fitted to the forces in 100 randomly displaced supercells, with Born charges found by perturbation theory with r²SCAN.", "By direction, the solution came to 0.77 W/(m K) along a, 0.54 along b and 0.62 along c, and its principal values are 0.54, 0.59 and 0.85. The lowest lies along b.", "The heat capacity is 1.99 MJ/(m³ K). In displacements as large as classical thermal motion's, the cubic forces are 30% of the harmonic ones. The strongest bonds set that figure, which says little of a loosely held atom. Over all the modes, most of which carry little heat, the phonons' widths are on average 14.0% of their frequencies, and would be 8.9% without four-phonon scattering. Four-phonon collisions make 29% of the scattering of those that carry the heat.", "Half of the heat is carried by phonons below 39 cm⁻¹, and nine tenths below 319, in a spectrum that reaches 644 and whose widest gap runs from 354 to 428. Half is carried by free paths of over 2.5 nm, in modes that hold 1.3% of the heat capacity. Half is carried by phonons that are faster than 2.0 km/s, and half by those that live longer than 1.4 ps. These medians follow whichever modes still carry the heat, so more scattering can raise them.", "By frequency, in steps of 100 cm⁻¹ from zero, the shares of the heat are 77, 7, 4, 5, 2 and 3%, with 2% above 600. By branch, counted from the lowest at each wavevector, the first 6 carry 18, 24, 19, 3, 3 and 2%, and the other 36 together 31%.", "These are the 8 modes with the largest shares of the heat on this mesh of 630 wavevectors, each with its number of equivalent wavevectors, its frequency, speed and lifetime, and their joint share: branch 3 at q = (0, 1/5, 0), ×2, 21 cm⁻¹, 3.5 km/s, 9.3 ps, 3.0%; branch 3 at q = (0, 0, 1/9), ×2, 20 cm⁻¹, 3.6 km/s, 8.5 ps, 2.6%; branch 3 at q = (1/7, 0, 0), ×2, 27 cm⁻¹, 4.0 km/s, 5.1 ps, 2.4%; branch 2 at q = (0, 0, 1/9), ×2, 13 cm⁻¹, 2.6 km/s, 15 ps, 2.3%; branch 3 at q = (0, 1/5, 1/9), ×4, 28 cm⁻¹, 3.5 km/s, 3.3 ps, 1.7%; branch 2 at q = (1/7, 0, 0), ×2, 16 cm⁻¹, 2.4 km/s, 10 ps, 1.6%; branch 1 at q = (0, 1/5, 1/9), ×4, 15 cm⁻¹, 2.9 km/s, 4.4 ps, 1.5%; branch 2 at q = (1/7, 1/5, −1/9), ×4, 20 cm⁻¹, 2.5 km/s, 5.3 ps, 1.5%. The modes nearest Γ also stand for the longer waves that the mesh misses, so their shares, and those of the lowest frequencies, depend on the mesh. The four-phonon rates are sampled at random, so the lifetime and share of a mode that is scattered mostly that way can be far off.", "It would be 24% higher without four-phonon scattering, the same with one isotope of each element, and the same by relaxation times, which treat every collision as resisting the flow. Tunnelling between modes gives 50% of it, or 0.33 W/(m K), which is left out of the shares of the heat above. Our own correction for the longest sound waves, which phono3py's mesh samples poorly, gives 6% of the conductivity. In grains of 100 nm, whose walls scatter every phonon, it is 0.64 W/(m K), or 97% as much. That includes 0.33 W/(m K) of tunnelling, which was calculated again with the walls' scattering added to the modes' widths. Of the heat in those grains, tunnelling aside, half is carried below 41 cm⁻¹ and nine tenths below 328, and the lowest three branches carry 58%. With tunnelling, the conductivity within such a grain is 0.74 W/(m K) along a, 0.52 along b and 0.60 along c. Tunnelling isn't calculated again for the mean values without four-phonon scattering and with one isotope of each element, but is held at 0.33 W/(m K).", "By the fitted force constants, the lowest optical mode at Γ is 45 cm⁻¹, with 98% of its kinetic energy on Rb (53% on Rb3 and 26% on Rb1); and the lowest mode of the waves that double the cell, at the zone-boundary point q = (1, 0, 0) ≡ (0, 1, 0), is 7 cm⁻¹, with 80% of its kinetic energy on Rb (51% on Rb2 and 15% on Rb1) and 18% on O (11% on O2). Under 40 cm⁻¹ the fit can be off by tens of cm⁻¹, and can hide a weak instability. A mode can be low because its atoms are heavy, so these shares needn't show which atom is held most loosely.", "At 600 K its phonons are strongly damped. Heat then also shifts their frequencies, which is left out, and can change the value by a third or more.", "In its harmonic spectrum, by frozen waves, a mode at Γ or on the zone's boundary is too soft, beside the calculation's noise, to be sure of its frequency or that it's real."]}, "run_times": {"this_property": ["Drawing of randomly displaced supercells: 2 s on 4 vCPUs (AMD EPYC).", "r²SCAN single point, 58 runs: from 7 s (70 atoms, 4 k-points) to 22 s (70 atoms, 9 k-points) on 16 vCPUs, summing to 12 min.", "r²SCAN single point, 46 runs: from 15 s (42 atoms, 4 k-points) to 33 s (56 atoms, 4 k-points) on 4 vCPUs (AMD EPYC), summing to 18 min.", "r²SCAN DFPT permittivity and Born charges with their ground state (14 atoms, 36 k-points, further k-points of its own for the field's response): 33 s on 4 vCPUs (AMD EPYC 9R45).", "phono3py and FourPhonon, phonon Boltzmann transport with three-phonon scattering and randomly sampled four-phonon processes, after a fit of force constants to given forces (14 atoms, 630 three-phonon q-points): 7.2 min on 16 vCPUs (Intel Xeon).", "Together these used 6.4 vCPU-hours."]}}